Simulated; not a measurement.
{"material": "amorphous Ca₀.₉Ta₀.₁O₁.₁₅ on GaN", "family": "amorphous insulators on GaN and silicon carbide", "design": {"channel": "GaN", "host": "Ca", "guest": "Ta", "share": 0.1, "nitrogen": 0}, "what": "one periodic stack of amorphous Ca₀.₉Ta₀.₁O₁.₁₅ and GaN(0001), with two interfaces", "formula": "Ca50Ga120Ta6H18N120O74", "method": "Quenched from the melt with the learned potential PET-MAD, and partly relaxed in r²SCAN with the channel's inner planes held. The barriers use this stack's line-up, HSE06 edges for the channel, and dielectric-dependent PBE0 edges for the vibrating glass. The channel is two mirrored halves, whose backs are capped with hydrogen and face each other across a gap.", "check_against_measurements": {"summary": "Barriers for holes were compared with 18 photoemission values from three groups, mostly of simple oxides on GaN. A change of insulator within one group's values was 0.63 eV off, against 1.03 eV for predicting no change, but among the metal oxides alone it was hardly better than predicting no change. Barriers for electrons failed the same check (1.6 eV off, no better than no change), and oxynitrides, the interface's own dipole and the other properties are unchecked.", "properties": {"barrier for holes": {"bar": "missed, with an error in a change of 0.63 eV, where 0.5 was allowed and predicting no change gives 1.03", "least_change_taken_as_resolved": "0.65 eV"}}, "failed": {"barrier for electrons": "an error in a change of 1.63 eV, against a bar of 0.50 and 1.60 for predicting no change"}}, "known_limit": "Against 12 measured cases on GaN and SiC, ten of this method's conduction edges were within about 0.8 eV, as often high as low. MgO's was about 3 eV too low, and that of an oxide of Al and Ti 1.5 eV too high. So a change in the barrier for electrons between insulators was no better than predicting none.", "caveats": ["By our own rule, a cell is partly crystallised if its cations' strongest Bragg peak is over half a perfect crystal's. Glassy ones have 0.15 to 0.4 of it, and some lie between.", "The hybrid's gaps of these glasses can miss those of real films by about 2 eV either way. Silica's is 9.9 eV against a measured 8.9 (Afanas'ev and Stesmans, 2000), and MgO's barriers on GaN are 2.3 eV for holes and 0.1 for electrons, against a measured 1.2 and 2.8 (Supardan and colleagues, 2019)."], "quench_ps": 13.8, "partly_crystallised": false, "strongest_bragg_peak_of_the_cations": 0.219, "barriers_ev": {"electrons": 1.071, "holes": 0.978}, "r2scan_gap_at_one_k_point_ev": 1.189, "largest_force_left_ev_angstrom": 0.09, "structure_from_learned_potential": {"lattice_angstrom": [[9.567, 5.524, 0.0], [-9.567, 5.524, 0.0], [0.0, 0.0, 55.375]], "sites_fractional": [["Ga", 0.9982, 0.4909, 0.5084], ["Ga", 0.1772, 0.8457, 0.5085], ["Ga", 0.9912, 0.9896, 0.5058], ["Ga", 0.1624, 0.3196, 0.5056], ["Ga", 0.3217, 0.6517, 0.5098], ["Ga", 0.338, 0.1722, 0.5076], ["Ga", 0.5087, 0.5114, 0.5088], ["Ga", 0.6653, 0.8261, 0.5007], ["Ga", 0.5094, 0.9918, 0.5073], ["Ga", 0.6619, 0.3307, 0.5078], ["Ga", 0.8511, 0.6631, 0.5081], ["Ga", 0.8355, 0.1733, 0.4967], ["N", 0.1635, 0.6661, 0.4971], ["N", 0.3475, 0.0062, 0.4958], ["N", 0.1634, 0.1545, 0.4945], ["N", 0.3313, 0.4925, 0.4963], ["N", 0.4928, 0.8174, 0.4951], ["N", 0.5019, 0.3414, 0.4955], ["N", 0.6817, 0.6682, 0.4949], ["N", 0.8281, 0.0001, 0.4935], ["N", 0.6647, 0.1658, 0.494], ["N", 0.8332, 0.4899, 0.4953], ["N", 0.0068, 0.8322, 0.4946], ["N", 0.0055, 0.3353, 0.4928], ["Ga", 0.1661, 0.6672, 0.4612], ["Ga", 0.3342, 0.0008, 0.4606], ["Ga", 0.1671, 0.165, 0.4597], ["Ga", 0.3341, 0.5, 0.4607], ["Ga", 0.4966, 0.831, 0.4595], ["Ga", 0.4998, 0.3345, 0.4605], ["Ga", 0.6685, 0.6638, 0.4594], ["Ga", 0.8341, 0.9987, 0.4577], ["Ga", 0.6626, 0.1669, 0.4587], ["Ga", 0.8334, 0.4984, 0.4604], ["Ga", 0.0011, 0.8321, 0.46], ["Ga", 0.0041, 0.3377, 0.458], ["N", 0.0, 0.5, 0.4482], ["N", 0.1667, 0.8333, 0.4482], ["N", 0.0, 0.0, 0.4482], ["N", 0.1667, 0.3333, 0.4482], ["N", 0.3333, 0.6667, 0.4482], ["N", 0.3333, 0.1667, 0.4482], ["N", 0.5, 0.5, 0.4482], ["N", 0.6667, 0.8333, 0.4482], ["N", 0.5, 0.0, 0.4482], ["N", 0.6667, 0.3333, 0.4482], ["N", 0.8333, 0.6667, 0.4482], ["N", 0.8333, 0.1667, 0.4482], ["Ga", 0.0, 0.5, 0.4129], ["Ga", 0.1667, 0.8333, 0.4129], ["Ga", 0.0, 0.0, 0.4129], ["Ga", 0.1667, 0.3333, 0.4129], ["Ga", 0.3333, 0.6667, 0.4129], ["Ga", 0.3333, 0.1667, 0.4129], ["Ga", 0.5, 0.5, 0.4129], ["Ga", 0.6667, 0.8333, 0.4129], ["Ga", 0.5, 0.0, 0.4129], ["Ga", 0.6667, 0.3333, 0.4129], ["Ga", 0.8333, 0.6667, 0.4129], ["Ga", 0.8333, 0.1667, 0.4129], ["N", 0.1667, 0.6667, 0.4013], ["N", 0.3333, 1.0, 0.4013], ["N", 0.1667, 0.1667, 0.4013], ["N", 0.3333, 0.5, 0.4013], ["N", 0.5, 0.8333, 0.4013], ["N", 0.5, 0.3333, 0.4013], ["N", 0.6667, 0.6667, 0.4013], ["N", 0.8333, 1.0, 0.4013], ["N", 0.6667, 0.1667, 0.4013], ["N", 0.8333, 0.5, 0.4013], ["N", 0.0, 0.8333, 0.4013], ["N", 1.0, 0.3333, 0.4013], ["Ga", 0.1667, 0.6667, 0.366], ["Ga", 0.3333, 1.0, 0.366], ["Ga", 0.1667, 0.1667, 0.366], ["Ga", 0.3333, 0.5, 0.366], ["Ga", 0.5, 0.8333, 0.366], ["Ga", 0.5, 0.3333, 0.366], ["Ga", 0.6667, 0.6667, 0.366], ["Ga", 0.8333, 1.0, 0.366], ["Ga", 0.6667, 0.1667, 0.366], ["Ga", 0.8333, 0.5, 0.366], ["Ga", 0.0, 0.8333, 0.366], ["Ga", 1.0, 0.3333, 0.366], ["N", 0.0, 0.5, 0.3544], ["N", 0.1667, 0.8333, 0.3544], ["N", 0.0, 0.0, 0.3544], ["N", 0.1667, 0.3333, 0.3544], ["N", 0.3333, 0.6667, 0.3544], ["N", 0.3333, 0.1667, 0.3544], ["N", 0.5, 0.5, 0.3544], ["N", 0.6667, 0.8333, 0.3544], ["N", 0.5, 0.0, 0.3544], ["N", 0.6667, 0.3333, 0.3544], ["N", 0.8333, 0.6667, 0.3544], ["N", 0.8333, 0.1667, 0.3544], ["Ga", 0.0, 0.5, 0.3191], ["Ga", 0.1667, 0.8333, 0.3191], ["Ga", 0.0, 0.0, 0.3191], ["Ga", 0.1667, 0.3333, 0.3191], ["Ga", 0.3333, 0.6667, 0.3191], ["Ga", 0.3333, 0.1667, 0.3191], ["Ga", 0.5, 0.5, 0.3191], ["Ga", 0.6667, 0.8333, 0.3191], ["Ga", 0.5, 0.0, 0.3191], ["Ga", 0.6667, 0.3333, 0.3191], ["Ga", 0.8333, 0.6667, 0.3191], ["Ga", 0.8333, 0.1667, 0.3191], ["N", 0.1667, 0.6667, 0.3075], ["N", 0.3333, 1.0, 0.3075], ["N", 0.1667, 0.1667, 0.3075], ["N", 0.3333, 0.5, 0.3075], ["N", 0.5, 0.8333, 0.3075], ["N", 0.5, 0.3333, 0.3075], ["N", 0.6667, 0.6667, 0.3075], ["N", 0.8333, 1.0, 0.3075], ["N", 0.6667, 0.1667, 0.3075], ["N", 0.8333, 0.5, 0.3075], ["N", 0.0, 0.8333, 0.3075], ["N", 1.0, 0.3333, 0.3075], ["H", 0.3333, 1.0, 0.2891], ["H", 0.1667, 0.1667, 0.2891], ["H", 0.3333, 0.5, 0.2891], ["H", 0.5, 0.8333, 0.2891], ["H", 0.6667, 0.6667, 0.2891], ["H", 0.6667, 0.1667, 0.2891], ["H", 0.8333, 0.5, 0.2891], ["H", 0.0, 0.8333, 0.2891], ["H", 1.0, 0.3333, 0.2891], ["Ga", 1.0, 0.4938, 0.9994], ["Ga", 0.1725, 0.8349, 0.9978], ["Ga", 0.9978, 0.996, 0.9975], ["Ga", 0.1662, 0.328, 0.0004], ["Ga", 0.3311, 0.6647, 0.0062], ["Ga", 0.3401, 0.1652, 0.9976], ["Ga", 0.5034, 0.4979, 0.9982], ["Ga", 0.6631, 0.8295, 0.9978], ["Ga", 0.5011, 0.0004, 0.0063], ["Ga", 0.668, 0.338, 0.0011], ["Ga", 0.8403, 0.6663, 0.9992], ["Ga", 0.8423, 0.1696, 0.9975], ["N", 0.1648, 0.6647, 0.0118], ["N", 0.3345, 0.9989, 0.0123], ["N", 0.1691, 0.1613, 0.0107], ["N", 0.3371, 0.4995, 0.0109], ["N", 0.499, 0.8318, 0.0127], ["N", 0.4984, 0.333, 0.0119], ["N", 0.6695, 0.6661, 0.0104], ["N", 0.8301, 0.9975, 0.0103], ["N", 0.671, 0.1676, 0.0105], ["N", 0.8388, 0.5006, 0.0122], ["N", 0.0054, 0.8333, 0.0106], ["N", 0.0017, 0.3305, 0.0124], ["Ga", 0.164, 0.6666, 0.0472], ["Ga", 0.3311, 0.0001, 0.0474], ["Ga", 0.1666, 0.1646, 0.0459], ["Ga", 0.334, 0.4975, 0.0472], ["Ga", 0.5018, 0.8332, 0.0484], ["Ga", 0.4988, 0.3328, 0.0467], ["Ga", 0.6674, 0.6665, 0.046], ["Ga", 0.8337, 0.0001, 0.0457], ["Ga", 0.6701, 0.1692, 0.0471], ["Ga", 0.8348, 0.5012, 0.0469], ["Ga", 0.0005, 0.8338, 0.0459], ["Ga", 1.0, 0.3329, 0.0469], ["N", 0.0, 0.5, 0.0585], ["N", 0.1667, 0.8333, 0.0585], ["N", 0.0, 0.0, 0.0585], ["N", 0.1667, 0.3333, 0.0585], ["N", 0.3333, 0.6667, 0.0585], ["N", 0.3333, 0.1667, 0.0585], ["N", 0.5, 0.5, 0.0585], ["N", 0.6667, 0.8333, 0.0585], ["N", 0.5, 0.0, 0.0585], ["N", 0.6667, 0.3333, 0.0585], ["N", 0.8333, 0.6667, 0.0585], ["N", 0.8333, 0.1667, 0.0585], ["Ga", 0.0, 0.5, 0.0938], ["Ga", 0.1667, 0.8333, 0.0938], ["Ga", 0.0, 0.0, 0.0938], ["Ga", 0.1667, 0.3333, 0.0938], ["Ga", 0.3333, 0.6667, 0.0938], ["Ga", 0.3333, 0.1667, 0.0938], ["Ga", 0.5, 0.5, 0.0938], ["Ga", 0.6667, 0.8333, 0.0938], ["Ga", 0.5, 0.0, 0.0938], ["Ga", 0.6667, 0.3333, 0.0938], ["Ga", 0.8333, 0.6667, 0.0938], ["Ga", 0.8333, 0.1667, 0.0938], ["N", 0.1667, 0.6667, 0.1054], ["N", 0.3333, 1.0, 0.1054], ["N", 0.1667, 0.1667, 0.1054], ["N", 0.3333, 0.5, 0.1054], ["N", 0.5, 0.8333, 0.1054], ["N", 0.5, 0.3333, 0.1054], ["N", 0.6667, 0.6667, 0.1054], ["N", 0.8333, 1.0, 0.1054], ["N", 0.6667, 0.1667, 0.1054], ["N", 0.8333, 0.5, 0.1054], ["N", 0.0, 0.8333, 0.1054], ["N", 1.0, 0.3333, 0.1054], ["Ga", 0.1667, 0.6667, 0.1407], ["Ga", 0.3333, 1.0, 0.1407], ["Ga", 0.1667, 0.1667, 0.1407], ["Ga", 0.3333, 0.5, 0.1407], ["Ga", 0.5, 0.8333, 0.1407], ["Ga", 0.5, 0.3333, 0.1407], ["Ga", 0.6667, 0.6667, 0.1407], ["Ga", 0.8333, 1.0, 0.1407], ["Ga", 0.6667, 0.1667, 0.1407], ["Ga", 0.8333, 0.5, 0.1407], ["Ga", 0.0, 0.8333, 0.1407], ["Ga", 1.0, 0.3333, 0.1407], ["N", 0.0, 0.5, 0.1523], ["N", 0.1667, 0.8333, 0.1523], ["N", 0.0, 0.0, 0.1523], ["N", 0.1667, 0.3333, 0.1523], ["N", 0.3333, 0.6667, 0.1523], ["N", 0.3333, 0.1667, 0.1523], ["N", 0.5, 0.5, 0.1523], ["N", 0.6667, 0.8333, 0.1523], ["N", 0.5, 0.0, 0.1523], ["N", 0.6667, 0.3333, 0.1523], ["N", 0.8333, 0.6667, 0.1523], ["N", 0.8333, 0.1667, 0.1523], ["Ga", 0.0, 0.5, 0.1876], ["Ga", 0.1667, 0.8333, 0.1876], ["Ga", 0.0, 0.0, 0.1876], ["Ga", 0.1667, 0.3333, 0.1876], ["Ga", 0.3333, 0.6667, 0.1876], ["Ga", 0.3333, 0.1667, 0.1876], ["Ga", 0.5, 0.5, 0.1876], ["Ga", 0.6667, 0.8333, 0.1876], ["Ga", 0.5, 0.0, 0.1876], ["Ga", 0.6667, 0.3333, 0.1876], ["Ga", 0.8333, 0.6667, 0.1876], ["Ga", 0.8333, 0.1667, 0.1876], ["N", 0.1667, 0.6667, 0.1992], ["N", 0.3333, 1.0, 0.1992], ["N", 0.1667, 0.1667, 0.1992], ["N", 0.3333, 0.5, 0.1992], ["N", 0.5, 0.8333, 0.1992], ["N", 0.5, 0.3333, 0.1992], ["N", 0.6667, 0.6667, 0.1992], ["N", 0.8333, 1.0, 0.1992], ["N", 0.6667, 0.1667, 0.1992], ["N", 0.8333, 0.5, 0.1992], ["N", 0.0, 0.8333, 0.1992], ["N", 1.0, 0.3333, 0.1992], ["H", 0.3333, 1.0, 0.2176], ["H", 0.1667, 0.1667, 0.2176], ["H", 0.3333, 0.5, 0.2176], ["H", 0.5, 0.8333, 0.2176], ["H", 0.6667, 0.6667, 0.2176], ["H", 0.6667, 0.1667, 0.2176], ["H", 0.8333, 0.5, 0.2176], ["H", 0.0, 0.8333, 0.2176], ["H", 1.0, 0.3333, 0.2176], ["O", 0.3584, 0.147, 0.9658], ["O", 0.976, 0.6819, 0.9148], ["Ta", 0.9038, 0.7713, 0.8432], ["Ca", 0.7866, 0.0342, 0.7121], ["Ca", 0.1812, 0.1509, 0.9473], ["Ca", 0.0662, 0.0717, 0.8884], ["Ca", 0.9489, 0.6565, 0.7767], ["O", 0.6089, 0.8204, 0.9669], ["O", 0.2185, 0.0057, 0.5935], ["Ca", 0.3041, 0.2251, 0.6076], ["Ca", 0.1105, 0.2579, 0.7046], ["Ca", 0.2579, 0.5968, 0.8947], ["O", 0.9516, 0.2125, 0.579], ["Ca", 0.0127, 0.04, 0.6602], ["O", 0.1063, 0.4951, 0.5871], ["O", 0.8947, 0.6438, 0.5393], ["O", 0.2337, 0.8453, 0.6878], ["Ca", 0.1257, 0.0414, 0.5566], ["Ca", 0.0324, 0.3886, 0.8463], ["O", 0.3208, 0.5985, 0.6409], ["O", 0.956, 0.5123, 0.7009], ["O", 0.0772, 0.5652, 0.8713], ["O", 0.6655, 0.1425, 0.706], ["O", 0.8614, 0.1955, 0.9645], ["O", 0.338, 0.7133, 0.7217], ["Ca", 0.4651, 0.6234, 0.7095], ["O", 0.8463, 0.6555, 0.9656], ["O", 0.0156, 0.7647, 0.7406], ["O", 0.9499, 0.9125, 0.5877], ["O", 0.6068, 0.8485, 0.6915], ["O", 0.5644, 0.9837, 0.5383], ["O", 0.9196, 0.3616, 0.9206], ["Ca", 0.6261, 0.2607, 0.6265], ["O", 0.5205, 0.6063, 0.5988], ["Ca", 0.1189, 0.9265, 0.7095], ["Ca", 0.1171, 0.6749, 0.5561], ["O", 0.2142, 0.5202, 0.9328], ["O", 0.678, 0.4157, 0.9221], ["Ca", 0.8208, 0.9996, 0.6046], ["Ca", 0.2196, 0.6186, 0.6773], ["O", 0.9516, 0.2119, 0.7363], ["O", 0.5492, 0.5822, 0.6473], ["Ca", 0.848, 0.1546, 0.8968], ["Ca", 0.7804, 0.9851, 0.9444], ["O", 0.182, 0.8564, 0.6338], ["Ca", 0.4533, 0.9188, 0.704], ["O", 0.3012, 0.8083, 0.9102], ["O", 0.0183, 0.4808, 0.9672], ["O", 0.0564, 0.2182, 0.9234], ["Ca", 0.3452, 0.9863, 0.9378], ["Ca", 0.3985, 0.9754, 0.6114], ["Ca", 0.4773, 0.656, 0.9389], ["Ta", 0.1069, 0.3644, 0.5639], ["O", 0.636, 0.3049, 0.5402], ["O", 0.2087, 0.8336, 0.9663], ["O", 0.9146, 0.1448, 0.6801], ["Ca", 0.0173, 0.3265, 0.6194], ["O", 0.1223, 0.2061, 0.6314], ["O", 0.9783, 0.9855, 0.965], ["Ta", 0.0508, 0.3536, 0.9437], ["Ca", 0.8729, 0.3564, 0.6672], ["Ca", 0.7982, 0.0523, 0.5488], ["O", 0.3382, 0.1965, 0.5402], ["O", 0.1869, 0.1203, 0.6873], ["Ca", 0.1352, 0.81, 0.8885], ["O", 0.2746, 0.4578, 0.6898], ["O", 0.759, 0.4701, 0.6505], ["Ta", 0.6795, 0.5225, 0.9482], ["Ca", 0.9939, 0.6939, 0.6605], ["O", 0.49, 0.699, 0.8971], ["Ca", 0.8441, 0.6378, 0.7131], ["O", 0.5011, 0.0506, 0.6473], ["Ca", 0.3024, 0.3855, 0.6535], ["Ca", 0.6799, 0.0349, 0.6595], ["Ca", 0.716, 0.5915, 0.6195], ["O", 0.9569, 0.4783, 0.7588], ["O", 0.9977, 0.4429, 0.5411], ["O", 0.6652, 0.8595, 0.635], ["O", 0.5496, 0.5845, 0.5398], ["O", 0.2857, 0.6229, 0.5423], ["O", 0.918, 0.9421, 0.5362], ["Ca", 0.7173, 0.2536, 0.9421], ["Ca", 0.8244, 0.071, 0.84], ["O", 0.173, 0.0029, 0.9166], ["Ca", 0.3127, 0.0429, 0.6618], ["O", 0.4114, 0.7817, 0.6037], ["O", 0.8023, 0.2042, 0.632], ["O", 0.2077, 0.8898, 0.5409], ["O", 0.6339, 0.5726, 0.7006], ["Ca", 0.8657, 0.4983, 0.8936], ["O", 0.811, 0.6308, 0.8659], ["O", 0.6877, 0.0691, 0.8677], ["O", 0.254, 0.3448, 0.5768], ["O", 0.0521, 0.5202, 0.6483], ["O", 0.9274, 0.8163, 0.6869], ["O", 0.673, 0.3718, 0.9693], ["O", 0.9367, 0.2636, 0.8126], ["O", 0.0039, 0.2061, 0.8657], ["Ca", 0.9814, 0.3068, 0.7755], ["O", 0.7918, 0.8494, 0.8413], ["O", 0.4992, 0.1886, 0.5926], ["O", 0.0657, 0.9067, 0.8586], ["O", 0.8555, 0.9429, 0.9064], ["O", 0.6977, 0.8867, 0.5738], ["O", 0.0248, 0.6956, 0.5936], ["O", 0.9143, 0.8108, 0.6342], ["Ca", 0.1797, 0.6501, 0.6172], ["Ca", 0.7016, 0.7369, 0.8896], ["Ca", 0.714, 0.7532, 0.6706], ["Ca", 0.7832, 0.7368, 0.5613], ["Ca", 0.4975, 0.4003, 0.5634], ["Ca", 0.4552, 0.0941, 0.5551], ["O", 0.6874, 0.6697, 0.929], ["Ca", 0.8151, 0.4429, 0.5627], ["Ca", 0.1121, 0.6595, 0.941], ["O", 0.0848, 0.2518, 0.5355], ["Ta", 0.0515, 0.8569, 0.6079], ["Ca", 0.5258, 0.9196, 0.8934], ["Ta", 0.4952, 0.6966, 0.6244], ["O", 0.706, 0.5241, 0.5832], ["O", 0.4207, 0.2675, 0.6437], ["O", 0.1637, 0.3212, 0.9679], ["Ca", 0.8382, 0.3271, 0.7267], ["Ca", 0.572, 0.4158, 0.6714], ["O", 0.9319, 0.7121, 0.8129], ["Ca", 0.9433, 0.8347, 0.9341], ["Ca", 0.4809, 0.7257, 0.5651], ["O", 0.5116, 0.4997, 0.9644], ["O", 0.635, 0.0496, 0.9249], ["Ca", 0.1197, 0.6367, 0.731]]}, "structure_after_r2scan": {"lattice_angstrom": [[9.567, 5.524, 0.0], [-9.567, 5.524, 0.0], [0.0, 0.0, 55.375]], "sites_fractional": [["Ga", 0.9971, 0.4932, 0.5084], ["Ga", 0.1751, 0.8495, 0.5086], ["Ga", 0.9861, 0.9896, 0.506], ["Ga", 0.1586, 0.3208, 0.5067], ["Ga", 0.3223, 0.6582, 0.5098], ["Ga", 0.3353, 0.1743, 0.5078], ["Ga", 0.5046, 0.5108, 0.5096], ["Ga", 0.6648, 0.8282, 0.5011], ["Ga", 0.5092, 0.9958, 0.507], ["Ga", 0.661, 0.3334, 0.5085], ["Ga", 0.8485, 0.6643, 0.5082], ["Ga", 0.8339, 0.1741, 0.4979], ["N", 0.1616, 0.6691, 0.4971], ["N", 0.3459, 0.0088, 0.4959], ["N", 0.1599, 0.1564, 0.4951], ["N", 0.3283, 0.4944, 0.497], ["N", 0.4933, 0.8215, 0.4951], ["N", 0.5004, 0.3425, 0.4958], ["N", 0.6778, 0.668, 0.4955], ["N", 0.8264, 0.0018, 0.4932], ["N", 0.6648, 0.17, 0.4942], ["N", 0.8321, 0.4919, 0.4955], ["N", 0.0039, 0.834, 0.4947], ["N", 0.0038, 0.3368, 0.4933], ["Ga", 0.1657, 0.6676, 0.4612], ["Ga", 0.3342, 0.0013, 0.4606], ["Ga", 0.1667, 0.1654, 0.4601], ["Ga", 0.3334, 0.4998, 0.4611], ["Ga", 0.4967, 0.8313, 0.4596], ["Ga", 0.5, 0.3349, 0.4607], ["Ga", 0.6682, 0.6638, 0.4598], ["Ga", 0.8338, 0.9994, 0.4578], ["Ga", 0.6632, 0.1677, 0.4589], ["Ga", 0.8331, 0.4984, 0.4605], ["Ga", 0.0009, 0.8324, 0.46], ["Ga", 0.0038, 0.3375, 0.4584], ["N", 0.0, 0.5, 0.4482], ["N", 0.1667, 0.8333, 0.4482], ["N", 0.0, 0.0, 0.4482], ["N", 0.1667, 0.3333, 0.4482], ["N", 0.3333, 0.6667, 0.4482], ["N", 0.3333, 0.1667, 0.4482], ["N", 0.5, 0.5, 0.4482], ["N", 0.6667, 0.8333, 0.4482], ["N", 0.5, 0.0, 0.4482], ["N", 0.6667, 0.3333, 0.4482], ["N", 0.8333, 0.6667, 0.4482], ["N", 0.8333, 0.1667, 0.4482], ["Ga", 0.0, 0.5, 0.4129], ["Ga", 0.1667, 0.8333, 0.4129], ["Ga", 0.0, 0.0, 0.4129], ["Ga", 0.1667, 0.3333, 0.4129], ["Ga", 0.3333, 0.6667, 0.4129], ["Ga", 0.3333, 0.1667, 0.4129], ["Ga", 0.5, 0.5, 0.4129], ["Ga", 0.6667, 0.8333, 0.4129], ["Ga", 0.5, 0.0, 0.4129], ["Ga", 0.6667, 0.3333, 0.4129], ["Ga", 0.8333, 0.6667, 0.4129], ["Ga", 0.8333, 0.1667, 0.4129], ["N", 0.1667, 0.6667, 0.4013], ["N", 0.3333, 1.0, 0.4013], ["N", 0.1667, 0.1667, 0.4013], ["N", 0.3333, 0.5, 0.4013], ["N", 0.5, 0.8333, 0.4013], ["N", 0.5, 0.3333, 0.4013], ["N", 0.6667, 0.6667, 0.4013], ["N", 0.8333, 1.0, 0.4013], ["N", 0.6667, 0.1667, 0.4013], ["N", 0.8333, 0.5, 0.4013], ["N", 0.0, 0.8333, 0.4013], ["N", 1.0, 0.3333, 0.4013], ["Ga", 0.1667, 0.6667, 0.366], ["Ga", 0.3333, 1.0, 0.366], ["Ga", 0.1667, 0.1667, 0.366], ["Ga", 0.3333, 0.5, 0.366], ["Ga", 0.5, 0.8333, 0.366], ["Ga", 0.5, 0.3333, 0.366], ["Ga", 0.6667, 0.6667, 0.366], ["Ga", 0.8333, 1.0, 0.366], ["Ga", 0.6667, 0.1667, 0.366], ["Ga", 0.8333, 0.5, 0.366], ["Ga", 0.0, 0.8333, 0.366], ["Ga", 1.0, 0.3333, 0.366], ["N", 0.0, 0.5, 0.3544], ["N", 0.1667, 0.8333, 0.3544], ["N", 0.0, 0.0, 0.3544], ["N", 0.1667, 0.3333, 0.3544], ["N", 0.3333, 0.6667, 0.3544], ["N", 0.3333, 0.1667, 0.3544], ["N", 0.5, 0.5, 0.3544], ["N", 0.6667, 0.8333, 0.3544], ["N", 0.5, 0.0, 0.3544], ["N", 0.6667, 0.3333, 0.3544], ["N", 0.8333, 0.6667, 0.3544], ["N", 0.8333, 0.1667, 0.3544], ["Ga", 0.0, 0.5, 0.3191], ["Ga", 0.1667, 0.8333, 0.3191], ["Ga", 0.0, 0.0, 0.3191], ["Ga", 0.1667, 0.3333, 0.3191], ["Ga", 0.3333, 0.6667, 0.3191], ["Ga", 0.3333, 0.1667, 0.3191], ["Ga", 0.5, 0.5, 0.3191], ["Ga", 0.6667, 0.8333, 0.3191], ["Ga", 0.5, 0.0, 0.3191], ["Ga", 0.6667, 0.3333, 0.3191], ["Ga", 0.8333, 0.6667, 0.3191], ["Ga", 0.8333, 0.1667, 0.3191], ["N", 0.1667, 0.6667, 0.3075], ["N", 0.3333, 1.0, 0.3075], ["N", 0.1667, 0.1667, 0.3075], ["N", 0.3333, 0.5, 0.3075], ["N", 0.5, 0.8333, 0.3075], ["N", 0.5, 0.3333, 0.3075], ["N", 0.6667, 0.6667, 0.3075], ["N", 0.8333, 1.0, 0.3075], ["N", 0.6667, 0.1667, 0.3075], ["N", 0.8333, 0.5, 0.3075], ["N", 0.0, 0.8333, 0.3075], ["N", 1.0, 0.3333, 0.3075], ["H", 0.3333, 1.0, 0.2891], ["H", 0.1667, 0.1667, 0.2891], ["H", 0.3333, 0.5, 0.2891], ["H", 0.5, 0.8333, 0.2891], ["H", 0.6667, 0.6667, 0.2891], ["H", 0.6667, 0.1667, 0.2891], ["H", 0.8333, 0.5, 0.2891], ["H", 0.0, 0.8333, 0.2891], ["H", 1.0, 0.3333, 0.2891], ["Ga", 0.9993, 0.4957, 0.9998], ["Ga", 0.1738, 0.836, 0.9983], ["Ga", 0.9962, 0.9977, 0.9976], ["Ga", 0.165, 0.3302, 0.0005], ["Ga", 0.3311, 0.6677, 0.0056], ["Ga", 0.3379, 0.1663, 0.998], ["Ga", 0.5017, 0.4993, 0.9985], ["Ga", 0.6611, 0.8305, 0.9984], ["Ga", 0.4994, 0.0006, 0.0054], ["Ga", 0.6667, 0.3408, 0.0013], ["Ga", 0.8393, 0.668, 0.9992], ["Ga", 0.8407, 0.1717, 0.9976], ["N", 0.164, 0.6652, 0.0121], ["N", 0.3344, 0.0012, 0.0125], ["N", 0.1674, 0.1633, 0.0107], ["N", 0.3359, 0.5014, 0.0109], ["N", 0.4982, 0.8336, 0.0131], ["N", 0.4969, 0.3344, 0.012], ["N", 0.6688, 0.6671, 0.0106], ["N", 0.829, 0.9994, 0.0104], ["N", 0.6694, 0.1696, 0.0103], ["N", 0.838, 0.5028, 0.0122], ["N", 0.0053, 0.8351, 0.0104], ["N", 0.0006, 0.3318, 0.0124], ["Ga", 0.1642, 0.6666, 0.0472], ["Ga", 0.3315, 0.0004, 0.0473], ["Ga", 0.1664, 0.165, 0.0459], ["Ga", 0.3339, 0.4982, 0.047], ["Ga", 0.5014, 0.8336, 0.0483], ["Ga", 0.4985, 0.333, 0.0467], ["Ga", 0.6674, 0.6666, 0.046], ["Ga", 0.8335, 0.0004, 0.0457], ["Ga", 0.6695, 0.1689, 0.0468], ["Ga", 0.8347, 0.5015, 0.0469], ["Ga", 0.0006, 0.834, 0.0458], ["Ga", 0.9998, 0.333, 0.0468], ["N", 0.0, 0.5, 0.0585], ["N", 0.1667, 0.8333, 0.0585], ["N", 0.0, 0.0, 0.0585], ["N", 0.1667, 0.3333, 0.0585], ["N", 0.3333, 0.6667, 0.0585], ["N", 0.3333, 0.1667, 0.0585], ["N", 0.5, 0.5, 0.0585], ["N", 0.6667, 0.8333, 0.0585], ["N", 0.5, 0.0, 0.0585], ["N", 0.6667, 0.3333, 0.0585], ["N", 0.8333, 0.6667, 0.0585], ["N", 0.8333, 0.1667, 0.0585], ["Ga", 0.0, 0.5, 0.0938], ["Ga", 0.1667, 0.8333, 0.0938], ["Ga", 0.0, 0.0, 0.0938], ["Ga", 0.1667, 0.3333, 0.0938], ["Ga", 0.3333, 0.6667, 0.0938], ["Ga", 0.3333, 0.1667, 0.0938], ["Ga", 0.5, 0.5, 0.0938], ["Ga", 0.6667, 0.8333, 0.0938], ["Ga", 0.5, 0.0, 0.0938], ["Ga", 0.6667, 0.3333, 0.0938], ["Ga", 0.8333, 0.6667, 0.0938], ["Ga", 0.8333, 0.1667, 0.0938], ["N", 0.1667, 0.6667, 0.1054], ["N", 0.3333, 1.0, 0.1054], ["N", 0.1667, 0.1667, 0.1054], ["N", 0.3333, 0.5, 0.1054], ["N", 0.5, 0.8333, 0.1054], ["N", 0.5, 0.3333, 0.1054], ["N", 0.6667, 0.6667, 0.1054], ["N", 0.8333, 1.0, 0.1054], ["N", 0.6667, 0.1667, 0.1054], ["N", 0.8333, 0.5, 0.1054], ["N", 0.0, 0.8333, 0.1054], ["N", 1.0, 0.3333, 0.1054], ["Ga", 0.1667, 0.6667, 0.1407], ["Ga", 0.3333, 1.0, 0.1407], ["Ga", 0.1667, 0.1667, 0.1407], ["Ga", 0.3333, 0.5, 0.1407], ["Ga", 0.5, 0.8333, 0.1407], ["Ga", 0.5, 0.3333, 0.1407], ["Ga", 0.6667, 0.6667, 0.1407], ["Ga", 0.8333, 1.0, 0.1407], ["Ga", 0.6667, 0.1667, 0.1407], ["Ga", 0.8333, 0.5, 0.1407], ["Ga", 0.0, 0.8333, 0.1407], ["Ga", 1.0, 0.3333, 0.1407], ["N", 0.0, 0.5, 0.1523], ["N", 0.1667, 0.8333, 0.1523], ["N", 0.0, 0.0, 0.1523], ["N", 0.1667, 0.3333, 0.1523], ["N", 0.3333, 0.6667, 0.1523], ["N", 0.3333, 0.1667, 0.1523], ["N", 0.5, 0.5, 0.1523], ["N", 0.6667, 0.8333, 0.1523], ["N", 0.5, 0.0, 0.1523], ["N", 0.6667, 0.3333, 0.1523], ["N", 0.8333, 0.6667, 0.1523], ["N", 0.8333, 0.1667, 0.1523], ["Ga", 0.0, 0.5, 0.1876], ["Ga", 0.1667, 0.8333, 0.1876], ["Ga", 0.0, 0.0, 0.1876], ["Ga", 0.1667, 0.3333, 0.1876], ["Ga", 0.3333, 0.6667, 0.1876], ["Ga", 0.3333, 0.1667, 0.1876], ["Ga", 0.5, 0.5, 0.1876], ["Ga", 0.6667, 0.8333, 0.1876], ["Ga", 0.5, 0.0, 0.1876], ["Ga", 0.6667, 0.3333, 0.1876], ["Ga", 0.8333, 0.6667, 0.1876], ["Ga", 0.8333, 0.1667, 0.1876], ["N", 0.1667, 0.6667, 0.1992], ["N", 0.3333, 1.0, 0.1992], ["N", 0.1667, 0.1667, 0.1992], ["N", 0.3333, 0.5, 0.1992], ["N", 0.5, 0.8333, 0.1992], ["N", 0.5, 0.3333, 0.1992], ["N", 0.6667, 0.6667, 0.1992], ["N", 0.8333, 1.0, 0.1992], ["N", 0.6667, 0.1667, 0.1992], ["N", 0.8333, 0.5, 0.1992], ["N", 0.0, 0.8333, 0.1992], ["N", 1.0, 0.3333, 0.1992], ["H", 0.3333, 1.0, 0.2176], ["H", 0.1667, 0.1667, 0.2176], ["H", 0.3333, 0.5, 0.2176], ["H", 0.5, 0.8333, 0.2176], ["H", 0.6667, 0.6667, 0.2176], ["H", 0.6667, 0.1667, 0.2176], ["H", 0.8333, 0.5, 0.2176], ["H", 0.0, 0.8333, 0.2176], ["H", 1.0, 0.3333, 0.2176], ["O", 0.3517, 0.1471, 0.9661], ["O", 0.9669, 0.6878, 0.9158], ["Ta", 0.89, 0.7833, 0.8449], ["Ca", 0.7382, 0.0357, 0.7156], ["Ca", 0.1776, 0.1559, 0.9473], ["Ca", 0.0583, 0.0837, 0.8896], ["Ca", 0.913, 0.6638, 0.7781], ["O", 0.6003, 0.8221, 0.9679], ["O", 0.1998, 0.0258, 0.5967], ["Ca", 0.2726, 0.2424, 0.6105], ["Ca", 0.0619, 0.2566, 0.7074], ["Ca", 0.2478, 0.6045, 0.8952], ["O", 0.9211, 0.2058, 0.5804], ["Ca", 0.973, 0.0424, 0.6625], ["O", 0.0752, 0.4894, 0.5882], ["O", 0.8896, 0.646, 0.5397], ["O", 0.2031, 0.8552, 0.6903], ["Ca", 0.1198, 0.0526, 0.5568], ["Ca", 0.0219, 0.3969, 0.8473], ["O", 0.2867, 0.6045, 0.6445], ["O", 0.9095, 0.5119, 0.7035], ["O", 0.0661, 0.5719, 0.8721], ["O", 0.6149, 0.1408, 0.7102], ["O", 0.856, 0.199, 0.9646], ["O", 0.2964, 0.7151, 0.7274], ["Ca", 0.4163, 0.6216, 0.7138], ["O", 0.8443, 0.6619, 0.9656], ["O", 0.9766, 0.7674, 0.7415], ["O", 0.9387, 0.9227, 0.5857], ["O", 0.5564, 0.8483, 0.6956], ["O", 0.5678, 0.9987, 0.5379], ["O", 0.9107, 0.3654, 0.9213], ["Ca", 0.5946, 0.2694, 0.628], ["O", 0.4803, 0.5897, 0.6039], ["Ca", 0.0796, 0.9292, 0.7109], ["Ca", 0.1166, 0.6842, 0.556], ["O", 0.2076, 0.5261, 0.9332], ["O", 0.6696, 0.4218, 0.9225], ["Ca", 0.7962, 0.9733, 0.607], ["Ca", 0.1826, 0.6299, 0.6794], ["O", 0.9051, 0.2156, 0.7384], ["O", 0.5133, 0.5866, 0.6517], ["Ca", 0.8393, 0.162, 0.8976], ["Ca", 0.7659, 0.9875, 0.9451], ["O", 0.148, 0.8569, 0.635], ["Ca", 0.4096, 0.921, 0.71], ["O", 0.29, 0.8125, 0.9106], ["O", 0.013, 0.4845, 0.9675], ["O", 0.0524, 0.225, 0.9233], ["Ca", 0.3472, 0.9903, 0.9383], ["Ca", 0.3722, 0.98, 0.6116], ["Ca", 0.4662, 0.6591, 0.9397], ["Ta", 0.0768, 0.356, 0.5653], ["O", 0.6367, 0.3148, 0.5412], ["O", 0.2255, 0.8332, 0.9676], ["O", 0.8656, 0.1343, 0.6831], ["Ca", 0.9734, 0.3233, 0.6206], ["O", 0.0858, 0.2143, 0.634], ["O", 0.9745, 0.991, 0.9652], ["Ta", 0.0451, 0.3586, 0.9439], ["Ca", 0.8397, 0.3683, 0.6692], ["Ca", 0.7786, 0.0377, 0.5513], ["O", 0.3348, 0.2009, 0.5404], ["O", 0.1474, 0.1264, 0.6892], ["Ca", 0.1257, 0.8201, 0.8895], ["O", 0.224, 0.4615, 0.6935], ["O", 0.7263, 0.4824, 0.6525], ["Ta", 0.6749, 0.5302, 0.9485], ["Ca", 0.9504, 0.6977, 0.66], ["O", 0.4792, 0.7053, 0.8983], ["Ca", 0.8061, 0.6418, 0.7146], ["O", 0.4656, 0.0577, 0.647], ["Ca", 0.2604, 0.3867, 0.658], ["Ca", 0.6378, 0.0379, 0.6619], ["Ca", 0.6796, 0.5965, 0.6213], ["O", 0.9105, 0.4794, 0.7611], ["O", 0.9943, 0.4478, 0.5415], ["O", 0.6292, 0.8603, 0.6381], ["O", 0.5397, 0.5761, 0.5412], ["O", 0.2896, 0.6461, 0.5422], ["O", 0.9076, 0.9418, 0.5362], ["Ca", 0.7093, 0.2601, 0.9426], ["Ca", 0.8085, 0.0787, 0.8417], ["O", 0.1622, 0.0054, 0.9171], ["Ca", 0.2803, 0.0462, 0.6633], ["O", 0.3823, 0.7783, 0.6057], ["O", 0.7669, 0.2183, 0.6363], ["O", 0.201, 0.8979, 0.541], ["O", 0.5907, 0.5765, 0.7044], ["Ca", 0.8577, 0.506, 0.8941], ["O", 0.8012, 0.6405, 0.8672], ["O", 0.6749, 0.078, 0.8698], ["O", 0.2293, 0.3465, 0.5779], ["O", 0.0173, 0.5309, 0.65], ["O", 0.8889, 0.818, 0.6872], ["O", 0.6693, 0.3805, 0.9697], ["O", 0.9158, 0.2687, 0.8146], ["O", 0.9912, 0.2142, 0.8667], ["Ca", 0.9391, 0.309, 0.7777], ["O", 0.7733, 0.8564, 0.8438], ["O", 0.4829, 0.196, 0.5924], ["O", 0.0521, 0.9182, 0.8601], ["O", 0.8428, 0.9518, 0.9071], ["O", 0.6729, 0.8655, 0.576], ["O", 0.0235, 0.7133, 0.5921], ["O", 0.8829, 0.8214, 0.6316], ["Ca", 0.1495, 0.651, 0.6186], ["Ca", 0.6893, 0.7442, 0.8905], ["Ca", 0.6668, 0.758, 0.6754], ["Ca", 0.7756, 0.7356, 0.561], ["Ca", 0.4927, 0.3901, 0.5648], ["Ca", 0.4535, 0.0985, 0.555], ["O", 0.6802, 0.678, 0.9298], ["Ca", 0.8144, 0.4552, 0.5646], ["Ca", 0.1046, 0.6657, 0.9418], ["O", 0.0752, 0.252, 0.5367], ["Ta", 0.0327, 0.8652, 0.6076], ["Ca", 0.5143, 0.9258, 0.8946], ["Ta", 0.4591, 0.6944, 0.6279], ["O", 0.6975, 0.5324, 0.5853], ["O", 0.3868, 0.2768, 0.6463], ["O", 0.1586, 0.3257, 0.9679], ["Ca", 0.788, 0.3289, 0.7297], ["Ca", 0.5394, 0.4253, 0.6738], ["O", 0.9165, 0.7282, 0.8142], ["Ca", 0.9327, 0.8421, 0.934], ["Ca", 0.4581, 0.6956, 0.5683], ["O", 0.5063, 0.5043, 0.9647], ["O", 0.6094, 0.0481, 0.9278], ["Ca", 0.0747, 0.6317, 0.7336]]}, "definitions": "The barrier for holes is the channel's valence edge less the insulator's, and that for electrons is the insulator's conduction edge less the channel's. By our own rule, the glass's valence edge passes over one filled level for every 20 anions, which in oxides usually puts it 0.2 to 0.7 eV under the highest, and with nitrogen can put it further. Its conduction edge passes over up to as many empty levels that are spread over fewer than ten atoms.", "run_times": ["r²SCAN and HSE06 on the channel's crystal (4 atoms): 11 s on 16 vCPUs (Intel Xeon).", "melt, quench and vibrations of the glass with PET-MAD, 6 runs (121 atoms): 1,080 to 2,805 s each on 4 vCPUs (AMD EPYC, Intel Xeon).", "r²SCAN relaxation of the glass in the DFT code, 6 runs (121 atoms): 363 to 1,570 s each on 16 vCPUs (Intel Xeon).", "levels of the glass in the DFT code, once with HSE06 and twice with dielectric-dependent PBE0, 6 runs (121 atoms): 495 to 1,186 s each on 16 vCPUs (Intel Xeon).", "melt and quench of the insulator on the channel with PET-MAD, 10 runs (298 atoms): 1,281 to 9,546 s each on 16 vCPUs (AMD EPYC).", "r²SCAN relaxation of the stack in the DFT code, 10 runs (388 atoms): 786 to 1,795 s each on 16 vCPUs (Intel Xeon)."]}